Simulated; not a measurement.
{"formula": "Tl3Fe2S4", "space_group": "Pnma", "property": "relaxed structure and formation energy", "method": {"name": "r²SCAN", "program": "our DFT code", "known_error": "On compounds other than oxides and halides in our tests, it missed measured formation enthalpies by 0.06 eV per atom and volumes by 1.6% on average. Its competing phases and elements may have used any of our builds. Put on one zero, their energies agreed within 0.13 meV per atom in nine of ten, but about one magnetic run in fifty ended in another state."}, "notes": ["A learned potential took the relaxation's first steps, and DFT finished it. No distortion of lower symmetry was looked for, except any that an order of spins or orbitals brings, so the crystal may be unstable against one.", "The values with spin–orbit coupling rest on a further run, with no atom moved and the spins started along c. All the others leave it out. In our tests on six compounds, our DFT code and VASP differed by 0.01 eV per atom on average in the coupling's effect on the formation energy.", "The hull is built from a list of measured and predicted phases of these elements, in the same method. Most of those were relaxed by a learned potential and then loosely by DFT, which in a few left the potential's cell as it was.", "In our tests the cohesive energies of 22 transition metals missed by 0.4 eV per atom on average, and a compound carries its elements' errors in proportion.", "Without spin–orbit coupling, which lowers free atoms of Tl, Pb, Bi and Po, the cohesive energy is too high.", "A label such as Tl1 counts that element's sites, in the structure's order.", "Our list of phases has no other structure of this formula, so none was compared.", "r²SCAN can choose the wrong magnetic order, or give one to a crystal that really has none."], "caution": "Some of these results are doubtful; see the notes after them.", "values": {"formation_energy_eV_per_atom": -0.557, "energy_above_hull_meV_per_atom": 0, "cohesive_energy_eV_per_atom": 3.6, "band_gap_eV": 1.1, "gap_is_direct": false, "least_direct_gap_eV": 1.12, "density_g_per_cm3": 6.26, "volume_Å3_per_atom": 25.15, "magnetic_order": "antiferromagnetic", "kind_of_order_is_decided_in_this_method": true, "net_moment_μB_per_formula_unit": 0.0, "formation_energy_with_spin_orbit_eV_per_atom": -0.507, "band_gap_with_spin_orbit_eV": 1.05, "dimensions_of_bonding": 3, "is_polar": false, "nearest_neighbours_Å": {"Fe–S": 2.26, "Tl–S": 3.05}, "neighbours": {"Tl1": "6 S at 3.05 to 3.29 Å [TlS₆ octahedron, angles 74 to 104°]", "Tl2": "5 S at 3.13 to 3.34 Å and 2 Tl at 3.58 and 3.65 Å [1 more S at 3.83 Å]", "Fe": "4 S at 2.26 to 2.33 Å and 2 Fe at 2.64 and 2.85 Å [FeS₄ tetrahedron, angles 102 to 115°]", "S1": "2 Fe at 2.30 Å (70° apart) and 4 Tl (1 at 3.05, 1 at 3.29 and 2 at 3.33 Å)", "S2": "2 Fe at 2.33 Å (69° apart) and 4 Tl at 3.13 Å", "S3": "2 Fe at 2.26 and 2.29 Å (78° apart) and 4 Tl at 3.14 to 3.34 Å"}, "shortest_distances_of_other_pairs_Å": {"Tl–Fe": 3.73}, "lowest_mixture_of_other_formulas": [{"formula": "TlFe2S3", "space_group": "P2_1/m", "share_of_atoms": 0.667, "formation_energy_eV_per_atom": -0.591, "structure_is_from": "the Materials Project"}, {"formula": "Tl2S", "space_group": "P3", "share_of_atoms": 0.333, "formation_energy_eV_per_atom": -0.436, "structure_is_from": "the Materials Project"}], "energy_above_that_mixture_meV_per_atom": -17}, "measured": ["Measured at an unlisted temperature: a = 7.380 Å, b = 10.730 Å and c = 11.140 Å (Welz et al., Journal of Physics and Chemistry of Solids, 1989; COD 9011991). The relaxed volume is 2.6% larger. In the measured cell, the relaxed fractional coordinates put every atom within 0.11 Å of its measured place. One Fe atom's nearest Fe in the measured crystal lies at 2.70 Å, and in the relaxed one those two lie 2.64 Å apart. Either the calculation or the measurement may be at fault, since published coordinates are often much less sure than the cell.", "Measured: volume 24.50 Å³/atom (diffraction)."], "structure": {"cell": {"a": 7.501, "b": 10.728, "c": 11.252}, "sites": [["Tl", "4c", 0.0948, 0.25, 0.2235], ["Tl", "8d", 0.0376, 0.0799, 0.8627], ["Fe", "8d", 0.0314, 0.1269, 0.5306], ["S", "4c", 0.2655, 0.25, 0.4693], ["S", "4c", 0.3747, 0.25, 0.8349], ["S", "8d", 0.1332, 0.5504, 0.6209]], "relaxed_in": "r²SCAN", "before_relaxation": {"source": "a measured one from the Crystallography Open Database", "space_group": "Pnma", "cell": {"a": 7.38, "b": 10.73, "c": 11.14}, "sites": [["Tl", "4c", 0.09, 0.25, 0.224], ["Tl", "8d", 0.048, 0.077, 0.865], ["Fe", "8d", 0.039, 0.124, 0.534], ["S", "4c", 0.26, 0.25, 0.478], ["S", "4c", 0.381, 0.25, 0.832], ["S", "8d", 0.143, 0.553, 0.623]]}}, "notes_on_the_results": {"notes": ["Through its 6 S, Tl1 shares faces with 2 Tl, edges with 2 Tl and 2 Fe, and corners with 8 Tl (Tl–S–Tl 85 to 141°) and 8 Fe. Through its 5 S, Tl2 shares a face with 1 Tl, edges with 3 Tl and 2 Fe, and corners with 6 Tl (Tl–S–Tl 85 to 141°) and 6 Fe. Through its 4 S, Fe shares edges with 3 Tl and 2 Fe, and corners with 10 Tl.", "The formation energy is relative to hcp Tl, ferromagnetic bcc Fe and orthorhombic S₈.", "The relaxed crystal is itself among the listed phases, one from the Materials Project, and the Materials Project or the COD lists a sample in its space group.", "The band gap is indirect, from Γ to the zone-boundary point k = (0.5, 0, 0.5). The least direct gap lies at Γ. Here k is in the reciprocal axes of the conventional cell.", "Without a U, the gap in r²SCAN of a compound with moments on an open d shell can be several times too narrow."]}, "run_times": {"relaxation_and_ground_state": ["The learned potential PET-OMat, first guess at the structure, which DFT may not use (36 atoms): 10 s on 4 vCPUs (AMD EPYC).", "Our DFT code, r²SCAN single point, 36 runs: from 13 s (36 atoms, 12 k-points, spin-polarised) to 2.3 min (36 atoms, 54 k-points, spin-polarised, light settings) on 16 vCPUs (AMD EPYC), summing to 37 min.", "Our DFT code, r²SCAN relaxation, 11 runs (36 atoms, spin-polarised): from 46 s (54 k-points, 2 steps) to 2.5 min (24 k-points, 7 steps) on 16 vCPUs (AMD EPYC), summing to 17 min.", "Our DFT code, r²SCAN single point with band energies, 3 runs (36 atoms, spin-polarised): from 34 s (12 k-points, bands at 10 k-points) to 3.1 min (54 k-points, bands at 47 k-points) on 16 vCPUs, summing to 4.8 min.", "Our DFT code, r²SCAN+SOC single point with band energies (36 atoms, 12 k-points, bands at 10 k-points): 1.7 min on 16 vCPUs (AMD EPYC).", "Together these used 16 vCPU-hours."]}}